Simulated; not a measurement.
{"formula": "Ti2Ir3Al2", "space_group": "R-3m", "property": "electric field gradients and quadrupole couplings", "method": {"name": "r²SCAN", "program": "dft", "known_error": "These runs use's own PAW data, which differ from the ground state's."}, "notes": ["The gradients are for atoms at rest. Vzz is the tensor's principal value of largest size. A coupling is the size of eQVzz/h, for the isotope's tabulated quadrupole moment Q (Stone, IAEA, INDC(NDS)-0833, 2021). A site's number counts its element's sites in the structure's order.", "Spin–orbit coupling is left out, which can move the gradients at and beside Ir. In our tests it moved some heavy elements' by next to nothing, and Bi's in Bi₂Se₃ by over half."], "caution": "Some of these results are doubtful; see the notes after them.", "values": {"sites": {"Ti": {"Vzz_1e21_V_per_m2": -3.97, "asymmetry": 0.0, "isotope": "49Ti", "quadrupole_coupling_size_MHz": 23.7, "highest_NQR_line_MHz": 5.08}, "Ir1": {"Vzz_1e21_V_per_m2": -0.78, "asymmetry": 0.0, "Vzz_axis": "along c (towards a neighbouring Ti)", "isotope": "191Ir", "quadrupole_coupling_size_MHz": 15.4, "highest_NQR_line_MHz": 7.72}, "Ir2": {"Vzz_1e21_V_per_m2": -1.07, "asymmetry": 0.0, "Vzz_axis": "along c (along its bonds to Al and Ti)", "isotope": "191Ir", "quadrupole_coupling_size_MHz": 21.1, "highest_NQR_line_MHz": 10.6}, "Al": {"Vzz_1e21_V_per_m2": 2.21, "asymmetry": 0.0, "isotope": "27Al", "quadrupole_coupling_size_MHz": 7.83, "highest_NQR_line_MHz": 2.35}}}, "structure": {"cell": {"a": 4.243, "c": 20.949}, "sites": [["Ti", "6c", 0, 0, 0.1268], ["Ir", "3a", 0, 0, 0], ["Ir", "6c", 0, 0, 0.2492], ["Al", "6c", 0, 0, 0.3794]], "relaxed_in": "r²SCAN", "starting_structure": "a calculated one from the Alexandria database"}, "ground_state": {"method": "r²SCAN", "program": "dft", "energy_above_hull_meV_per_atom": 75, "magnetic_order": "none"}, "notes_on_the_results": {"notes": ["At Ir1, a coarser mesh of k-points changes the gradient by 6%.", "By Löwdin's projections in the DFT code, Ir1's d orbitals hold 8.14 electrons, and dxy + dx²−y² − (dxz + dyz)/2 − dz² is +0.08, with z along the axis of Vzz; Ir2's d orbitals hold 8.06 electrons, and dxy + dx²−y² − (dxz + dyz)/2 − dz² is +0.01, with z along the axis of Vzz. These counts move charge from anions to cations, so they compare only between sites with like neighbours, and to about 0.03 electron. A positive imbalance makes Vzz more positive, but uneven p orbitals, which aren't counted, often outweigh it.", "The gradient at Ir1 and Ir2 is less sure than the known error says.", "At Ti and Al, a coarser mesh of k-points may change the gradient by up to a quarter, or by 0.04 × 10²¹ V/m² where it is small."]}, "run_times": {"this_property": ["r²SCAN single point with electric field gradients (7 atoms, 4,000 k-points): 62 s on 4 vCPUs (Intel Xeon).", "r²SCAN single point with electric field gradients on a coarser k-mesh as a check (7 atoms, 1,728 k-points): 55 s on 4 vCPUs (Intel Xeon).", "r²SCAN single point (7 atoms, 864 k-points): 19 s on 4 vCPUs (AMD EPYC).", "Together these used 9.1 vCPU-minutes."]}}